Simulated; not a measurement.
{"formula": "NbV5W6", "space_group": "Immm", "property": "plasma frequency and Fermi velocity", "method": {"name": "r²SCAN", "program": "The DFT code and BoltzTraP2 26.3.1", "known_error": "In our tests on 28 metals, its plasma frequencies missed the measured ones by 13% in the median and were mostly too high, most of all in the magnets Fe and FeSn, at 1.7 and 2.6 times the measured."}, "notes": ["BoltzTraP2 interpolated the bands from 4063 irreducible k-points. The sums over the Fermi surface are at 300 K, without spin–orbit coupling. The plasma frequency is Drude's, unscreened. All electrons are taken to have one mean free path λ, which isn't calculated. Correlations that make electrons heavier are left out."], "structure": {"cell": {"a": 4.381, "b": 6.196, "c": 13.108}, "sites": [["Nb", "2a", 0, 0, 0], ["V", "2d", 0.5, 0, 0.5], ["V", "4i", 0, 0, 0.333], ["V", "4j", 0.5, 0, 0.1685], ["W", "4h", 0, 0.2437, 0.5], ["W", "8l", 0, 0.2532, 0.1692]], "relaxed_in": "r²SCAN", "starting_structure": "a calculated one from the Alexandria database"}, "values": {"plasma_frequency_eV": 6.78, "rms_fermi_velocity_1e5_m_per_s": 5.55, "resistivity_times_mean_free_path_1e-16_ohm_m2": 6.91, "lowest_plasma_frequency_eV": 6.34, "highest_plasma_frequency_eV": 7.51, "resistivity_times_mean_free_path_along_best_axis_1e-16_ohm_m2": 5.83, "resistivity_times_mean_free_path_along_worst_axis_1e-16_ohm_m2": 7.69}, "ground_state": {"method": "r²SCAN", "program": "dft", "energy_above_hull_meV_per_atom": 43, "magnetic_order": "none"}, "notes_on_the_results": {"notes": ["The plasma frequency is 7.51 eV along b, 6.43 along a and 6.34 along c, with a root mean square of 6.78. On their own k-mesh, these sums have 0.85 states per eV and atom at the Fermi level.", "The resistivity times λ is 5.83 × 10⁻¹⁶ Ω m² along b, 7.53 along c and 7.69 along a, with a harmonic mean of 6.91."]}, "run_times": {"this_property": ["r²SCAN single point with band energies, 13 runs (12 atoms, 243 k-points): from 8 s (bands at 77 k-points) to 35 s (bands at 1,016 k-points) on 16 vCPUs (AMD EPYC), summing to 4.9 min.", "BoltzTraP2, band interpolation and Boltzmann transport, 4 runs (12 atoms, 14 bands): from 10 s (192 irreducible k-points) to 18 s (1,331 irreducible k-points) on 4 vCPUs (Intel Xeon), summing to 53 s.", "BoltzTraP2, band interpolation and Boltzmann transport (12 atoms, 14 bands, 4,063 irreducible k-points): 71 s on 32 vCPUs (AMD EPYC).", "Together these used 2.0 vCPU-hours."]}}